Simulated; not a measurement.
{"formula": "RuIn3", "space_group": "P4_2/mnm", "property": "orbital make-up of the electronic states", "method": {"name": "r²SCAN, with Löwdin's projections of the states", "program": "our DFT code", "known_error": "In our tests on 61 crystals, our DFT code and VASP agreed within 0.05 eV on a centre and 1 point on a share nine times in ten, but another choice of orbitals often changes a share by 10 to 60% of itself, and typically moves a centre by 0.1 eV, or by 0.3 for an early metal's d and 0.7 for a metal's p."}, "notes": ["Our DFT code projects the states on free atoms' orbitals, made orthogonal by Löwdin's method, and our own script averages over energy, so counts and shares are approximate.", "A shell's centre is the mean energy of the middle 80% of its filled states, over all its element's atoms, and its marks are the means around their 10% and 90% points. Its count includes its share of the bonds, so a formally empty shell has one too.", "Energies are from the valence-band top, and states are counted down to −12 eV, or −17 for In 5s and In 5p. A shell may have gaps between its marks, so its centre is a mean and needn't be a level. Weight in a distant band can pull a mark far out, and the centre too.", "The shares of the highest filled and the lowest empty state are means over any states that are degenerate with them. Those within 0.3 eV can differ, since a flatter band nearby can outweigh that state.", "The rest of the states lies in shells that aren't named, such as most elements' outer s, or in no orbital, as between the atoms. Most metals' empty p shells aren't projected on, so their neighbours' counts and shares take in part of that weight.", "These states are calculated without spin–orbit coupling, which would split In 5p.", "The remaining notes are on the crystal's structure and ground state.", "In an intermetallic compound, boride, carbide or silicide of a transition metal, the gap in r²SCAN can be too wide as well as too narrow."], "structure": {"cell": {"a": 7.022, "c": 7.297}, "sites": [["Ru", "4f", 0.156, 0.156, 0], ["In", "4c", 0, 0.5, 0], ["In", "8j", 0.3448, 0.3448, 0.2636]], "relaxed_in": "r²SCAN", "starting_structure": "a calculated one from the Materials Project"}, "values": {"filled_shells": {"Ru 4d": {"electrons_per_atom": 7.5, "centre_eV": -1.95, "lower_mark_eV": -3.9, "upper_mark_eV": -0.7}, "In 5s": {"electrons_per_atom": 1.1, "centre_eV": -5.33, "lower_mark_eV": -8.2, "upper_mark_eV": -2.2}, "In 5p": {"electrons_per_atom": 1.8, "centre_eV": -3.13, "lower_mark_eV": -7.2, "upper_mark_eV": -0.6}}, "shares_within_0.3_eV_of_the_valence_band_top_percent": {"In 5p": 55, "Ru 4d": 33, "In 5s": 10, "the rest": 3}, "shares_within_0.3_eV_of_the_conduction_band_bottom_percent": {"Ru 4d": 48, "In 5p": 46, "In 5s": 5, "the rest": 1}, "shares_of_the_highest_filled_state_percent": {"In 5p": 71, "Ru 4d": 18, "In 5s": 8, "the rest": 3}, "shares_of_the_lowest_empty_state_percent": {"In 5p": 63, "Ru 4d": 30, "In 5s": 5, "the rest": 2}}, "ground_state": {"method": "r²SCAN", "program": "our DFT code", "energy_above_hull_meV_per_atom": 0, "magnetic_order": "none"}, "run_times": {"this_property": ["Our DFT code, r²SCAN single point with density of states (16 atoms, 4×4×4 k-mesh, 8×8×8 k-mesh for the density of states): 20 s on 16 vCPUs (AMD EPYC)."]}}